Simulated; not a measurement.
{"formula": "LiMnP", "space_group": "P4/nmm", "property": "relaxed structure and formation energy", "method": {"name": "r²SCAN", "program": "dft", "known_error": "On compounds other than oxides and halides in our tests, it missed measured formation enthalpies by 0.06 eV per atom and volumes by 1.6% on average. Its competing phases and elements may have used any of our builds. Put on one zero, their energies agreed within 0.13 meV per atom in nine of ten, but about one magnetic run in fifty ended in another state."}, "notes": ["A learned potential took the relaxation's first steps, and DFT finished it. No distortion of lower symmetry was looked for, except any that an order of spins or orbitals brings, so the crystal may be unstable against one.", "The hull is built from a list of measured and predicted phases of these elements, in the same method. Most of those were relaxed by a learned potential and then loosely by DFT, which in a few left the potential's cell as it was.", "In our tests the cohesive energies of 22 transition metals missed by 0.4 eV per atom on average, and a compound carries its elements' errors in proportion.", "The formation energy is relative to bcc Li, antiferromagnetic δ-Mn (lower in r²SCAN than its usual form) and black P (measured enthalpies usually start from red P or else from white P, which lies higher).", "r²SCAN can choose the wrong magnetic order, or give one to a crystal that really has none."], "caution": "Some of these results are doubtful; see the notes after them.", "structure": {"origin_choice": 2, "cell": {"a": 3.899, "c": 6.225}, "sites": [["Li", "2c", 0.25, 0.25, 0.3583], ["Mn", "2a", 0.75, 0.25, 0], ["P", "2c", 0.25, 0.25, 0.7695]], "relaxed_in": "r²SCAN", "before_relaxation": {"source": "a calculated one from the Materials Project", "space_group": "P4/nmm", "origin_choice": 2, "cell": {"a": 3.633, "c": 6.153}, "sites": [["Li", "2c", 0.25, 0.25, 0.3509], ["Mn", "2a", 0.75, 0.25, 0], ["P", "2c", 0.25, 0.25, 0.7715]]}}, "values": {"formation_energy_eV_per_atom": -0.763, "energy_above_hull_meV_per_atom": 8, "cohesive_energy_eV_per_atom": 3.49, "band_gap_eV": 0.65, "gap_is_direct": false, "least_direct_gap_eV": 1.18, "density_g_per_cm3": 3.26, "volume_Å3_per_atom": 15.77, "magnetic_order": "antiferromagnetic", "kind_of_order_is_decided_in_this_method": true, "net_moment_μB_per_formula_unit": 0.0, "dimensions_of_bonding": 3, "is_polar": false, "nearest_neighbours_Å": {"Mn–P": 2.42, "Li–P": 2.56}, "neighbours": {"Li": "5 P (1 at 2.56 and 4 at 2.87 Å) and 4 Mn at 2.96 Å", "Mn": "4 P at 2.42 Å, 4 Mn at 2.76 Å and 4 Li at 2.96 Å [MnP₄ tetrahedron]", "P": "4 Mn at 2.42 Å and 5 Li (1 at 2.56 and 4 at 2.87 Å)"}, "shortest_distances_of_other_pairs_Å": {"Li–Li": 3.27}, "lowest_mixture_of_other_formulas": [{"formula": "Li3P", "space_group": "P6_3/mmc", "share_of_atoms": 0.444, "formation_energy_eV_per_atom": -0.799, "structure_is_from": "the Materials Project"}, {"formula": "Mn2P", "space_group": "Pnma", "share_of_atoms": 0.333, "formation_energy_eV_per_atom": -0.553, "structure_is_by_analogy": true}, {"formula": "MnP", "space_group": "Pnma", "share_of_atoms": 0.222, "formation_energy_eV_per_atom": -0.558, "structure_is_from": "the Materials Project"}], "energy_above_that_mixture_meV_per_atom": -100}, "measured": ["Measured: density 3.05 g/cm³ (LiMnP type, measured density)."], "notes_on_the_results": {"notes": ["Through its 5 P, Li shares edges with 8 Li and 4 Mn, and corners with 4 Li (Li–P–Li 148°) and 12 Mn. Through its 4 P, Mn shares edges with 4 Li and 4 Mn, and corners with 12 Li and 4 Mn (Mn–P–Mn 107°).", "The crystal lies 8 meV per atom above another structure of this formula, one from the Materials Project in space group P4/nmm too but with its atoms arranged differently. That structure has a formation energy of −0.771 eV per atom and 16.4 Å³ per atom, and is listed with 6 atoms in its primitive cell. On its own mesh of k-points, that structure's gap is 0.8 eV in r²SCAN (a full calculation may find another magnetic order, and a gap that differs by about 1 eV).", "The Mn₂P in the mixture lies 18 meV per atom below a measured form, which is in space group P-62m (COD 1539073).", "The band gap is indirect, from Γ to a point near k = (0.45, 0.45, 0). The least direct gap lies at Z. Here k is in the reciprocal axes of the conventional cell.", "Without a U, the gap in r²SCAN of a compound with moments on an open d shell can be several times too narrow."]}, "run_times": {"relaxation_and_ground_state": ["r²SCAN single point, 37 runs: from 4 s (6 atoms, 384 k-points, light settings) to 18 s (12 atoms, 192 k-points, spin-polarised, light settings) on 4 vCPUs, summing to 6.0 min.", "r²SCAN single point, 6 runs (spin-polarised): from 6 s (12 atoms, 192 k-points, light settings) to 20 s (24 atoms, 96 k-points, light settings) on 16 vCPUs, summing to 56 s.", "r²SCAN relaxation, 7 runs (spin-polarised): from 5 s (6 atoms, 486 k-points, 7 steps) to 20 s (24 atoms, 128 k-points, 7 steps) on 16 vCPUs, summing to 66 s.", "r²SCAN relaxation, 5 runs (6 atoms, spin-polarised): from 10 s (192 k-points, 2 steps) to 19 s (432 k-points, 10 steps) on 4 vCPUs, summing to 75 s.", "r²SCAN single point with band energies, 2 runs (6 atoms, 384 k-points, spin-polarised): 12 s (bands at 22 k-points) and 21 s (bands at 144 k-points) on 4 vCPUs (AMD EPYC).", "Together these used 64 vCPU-minutes."]}}